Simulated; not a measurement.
{"formula": "CsRu(PO4)2", "space_group": "R-3", "property": "magnetic ground state among collinear orders", "method": {"name": "r²SCAN", "program": "dft", "known_error": "On insulators without a U in our tests, it told rightly whether a magnet has a net moment or is an antiferromagnet in 124 of 135, missed measured ordered moments by 0.4 μB on average, and gave an order to 9 of 22 that really have none. Its competing phases and elements may have used any of our builds. Put on one zero, their energies agreed within 0.13 meV per atom in nine of ten, but about one magnetic run in fifty ended in another state."}, "notes": ["The moments are spins alone, and a site's is that within a sphere whose radius is about 0.4 of its atom's shortest bond. That holds only a third to three quarters of a 4d or 5d ion's spin.", "A label such as O2 counts that element's sites, in the structure's order."], "caution": "Some of these results are doubtful; see the notes after them.", "structure": {"cell": {"a": 4.841, "c": 27.468}, "sites": [["Cs", "3a", 0, 0, 0], ["Ru", "3b", 0, 0, 0.5], ["P", "6c", 0, 0, 0.228], ["O", "6c", 0, 0, 0.282], ["O", "18f", 0.0157, 0.387, 0.8741]], "relaxed_in": "r²SCAN", "starting_structure": "a calculated one from the Alexandria database"}, "values": {"magnetic_order": "antiferromagnetic", "kind_of_order_is_decided_in_this_method": true, "net_moment_μB_per_formula_unit": 0.0, "site_moments_μB": {"Ru": [1.49, -1.49], "O2": [0.09, -0.09]}, "list_of_orders": [{"order": "the ground state's order (spins opposed in 2/3 of the Ru–Ru pairs at 4.83 Å and 2/3 at 9.60 Å)", "energy_meV_per_magnetic_atom": -30}, {"order": "spins opposed in 2/3 of the Ru–Ru pairs at 4.83 Å and 1/3 at 9.60 Å", "energy_meV_per_magnetic_atom": -30}, {"order": "spins opposed in none of the Ru–Ru pairs at 4.83 Å and all at 9.60 Å", "energy_meV_per_magnetic_atom": 0.0}, {"order": "parallel spins", "energy_meV_per_magnetic_atom": 0}]}, "ground_state": {"method": "r²SCAN", "program": "dft", "energy_above_hull_meV_per_atom": 0}, "notes_on_the_results": {"notes": ["By their coarse meshes of k-points, the list's energies can be several meV off.", "Spins are opposed in 2/3 of the Ru–Ru pairs at 4.84 Å. The spins form alternating (012) layers, 4.0 Å apart.", "This is the lowest state found from five collinear starts. The list's distances and energies, per Ru, are from rougher runs with fewer k-points, on the structure relaxed from parallel spins. With the two compared states relaxed and with the full k-points, this state lies 32 meV per Ru below parallel spins. The list leaves out the state without moments, which lies at +739.", "By our own fit to the orders' energies, the Ru–Ru pairs at 4.83 Å favour opposed spins, yet this order has 1/3 of them parallel. So a non-collinear order, which this search leaves out, is likely to be lower.", "Without a U, the gap in r²SCAN of a compound with moments on an open d shell can be several times too narrow.", "The ground state leaves out spin–orbit coupling, which is strong on Ru, and can change or remove the moments, and with them the order and any gap."]}}